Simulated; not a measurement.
{"formula": "MgGaAl", "space_group": "P-6m2", "property": "electric field gradients and quadrupole couplings", "method": {"name": "r²SCAN", "program": "dft", "known_error": "In our tests on 74 crystals, 83 quadrupole couplings of various elements lay typically 10% from the measured ones, and within 25% four times in five, though small ones can be far off."}, "notes": ["The gradients are for atoms at rest. Vzz is the tensor's principal value of largest size. A coupling is the size of eQVzz/h, for the isotope's tabulated quadrupole moment Q (Stone, IAEA, INDC(NDS)-0833, 2021)."], "caution": "Some of these results are doubtful; see the notes after them.", "structure": {"cell": {"a": 4.549, "c": 3.026}, "sites": [["Mg", "1a", 0, 0, 0], ["Ga", "1d", "1/3", "2/3", 0.5], ["Al", "1f", "2/3", "1/3", 0.5]], "relaxed_in": "r²SCAN", "starting_structure": "a calculated one from the Alexandria database"}, "values": {"sites": {"Mg": {"Vzz_1e21_V_per_m2": -0.33, "asymmetry": 0.0, "isotope": "25Mg", "quadrupole_coupling_size_MHz": 1.61, "highest_NQR_line_MHz": 0.483}, "Ga": {"Vzz_1e21_V_per_m2": 7.32, "asymmetry": 0.0, "isotope": "69Ga", "quadrupole_coupling_size_MHz": 30.3, "highest_NQR_line_MHz": 15.1}, "Al": {"Vzz_1e21_V_per_m2": 0.84, "asymmetry": 0.0, "Vzz_axis": "along c", "isotope": "27Al", "quadrupole_coupling_size_MHz": 2.99, "highest_NQR_line_MHz": 0.897}}}, "ground_state": {"method": "r²SCAN", "program": "dft", "energy_above_hull_meV_per_atom": 75, "magnetic_order": "none"}, "notes_on_the_results": {"notes": ["By Löwdin's projections, Al's p orbital along the axis of Vzz holds 0.78 electrons, and the two across it 0.83 each on average. These counts move charge from anions to cations, so they compare only between sites with like neighbours, and to about 0.03 electron. In our tests an imbalance of under 0.2 electron followed the gradient poorly.", "At Mg and Ga, a coarser mesh of k-points may change the gradient by up to a quarter, or by 0.04 × 10²¹ V/m² where it is small.", "The remaining notes are on the crystal's structure and ground state.", "The crystal lies 75 meV per atom above another structure of this formula, one from Alexandria in space group Pnma."]}, "run_times": {"this_property": ["r²SCAN single point with electric field gradients (3 atoms, 23,125 k-points): 15 s on 16 vCPUs (Intel Xeon).", "r²SCAN single point with electric field gradients (3 atoms, 8,748 k-points): 20 s on 4 vCPUs (Intel Xeon).", "r²SCAN single point (3 atoms, 4,950 k-points): 19 s on 4 vCPUs (Intel Xeon).", "Together these used 6.6 vCPU-minutes."]}}